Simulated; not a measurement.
{"formula": "La3AlO6", "space_group": "Cmc2_1", "property": "point defect", "of": {"defect": "interstitial H"}, "method": {"name": "r²SCAN supercell at one k-point, searched from several starting structures in PBEsol, corrected for its size, and set against HSE06's band edges", "program": "VASP 6.6.1, with our DFT code for the band edges and the permittivity, and pydefect 0.10.1 for the correction", "known_error": "Hydrogen's levels were 0.07 eV from measured ones on average in eight semiconductors, though in wide gaps it came out deep where a shallow state is also seen; formation energies were 0.5 eV off for Schottky and Frenkel pairs, nearly all in halides, and a like calculation of neutral oxygen vacancies was 0.8 eV off."}, "notes": ["Charges from +1 to −1 were calculated, in a supercell of 80 atoms whose images lie 10.9 Å apart. There, at one mean-value k-point, away from Γ, VASP relaxed eleven defect structures with PBEsol, and then, with r²SCAN, the best at each charge that the defect held. A relaxation stops, often at its first step in the second functional, once it is predicted to gain under 4 meV more in the first or 8 meV in the second, and that gain is counted. One that runs out of steps may have up to 50 meV left. The size correction (after Kumagai and Oba) uses a static permittivity of 16.1 to 18.8 by axis.", "Only its likeliest places were calculated, so a lower one may have been missed. Only the nearest neighbours are listed, so longer bonds may be left out. HSE06 often makes so wide a gap too narrow, by a few tenths of an eV or, in the widest, by over 2 eV, so levels may lie further from one edge or both than is given, and one just inside the true gap may be missed. The edges' error also passes into the formation energies of charged states, and of those with a shallow or localised carrier.", "The remaining notes are on the crystal's structure and ground state.", "The gap in r²SCAN is typically 20 to 30% too narrow, by our tests."], "caution": "Some of these results are doubtful; see the notes after them.", "values": {"host_band_gap_eV": 5.8, "stable_charges": [1, -1], "transition_levels": [{"charges": "+1/-1", "above_valence_band_eV": 3.6, "below_conduction_band_eV": 2.2}], "formation_energy_with_fermi_level_at_valence_band_top_eV": {"+1": -2.09, "-1": 5.11}, "formation_energy_with_fermi_level_in_mid_gap_eV": 0.81, "growth_for_these_energies": {"favours_the_defect": "most", "chemical_potentials_from_elements_at_0_K_eV": {"H": -0.71}, "in_equilibrium_with": ["H₂ gas at 1000 K and 1 bar"]}}, "structure": {"cell": {"a": 9.367, "b": 11.782, "c": 5.637}, "sites": [["La", "4a", 0, 0.1062, 0], ["La", "8b", 0.1929, 0.3924, 0.0357], ["Al", "4a", 0, 0.307, 0.5763], ["O", "4a", 0, 0.2875, 0.2642], ["O", "4a", 0, 0.4487, 0.6876], ["O", "8b", 0.147, 0.2418, 0.726], ["O", "8b", 0.159, 0.0107, 0.2715]], "relaxed_in": "r²SCAN", "starting_structure": "a calculated one from the Materials Project"}, "ground_state": {"method": "r²SCAN", "program": "our DFT code", "energy_above_hull_meV_per_atom": 23, "magnetic_order": "none"}, "notes_on_the_results": {"notes": ["Aligned by the mean electrostatic potential, HSE06's valence-band top lies 0.68 eV below r²SCAN's, and its conduction-band bottom 0.38 eV above r²SCAN's, whose gap is 4.73 eV with the supercell's settings. Unless it is said below, a deep level stays put while those edges move, so its depth changes by that edge's shift.", "The level (+1/−1) takes more than one electron at once (negative U), and there the charge 0 lies 1.44 eV higher.", "At a charge of +1, it has 1 O at 1.11 Å. At a charge of −1, it has 1 Al at 1.83 Å and 2 La at 2.28 to 2.43 Å.", "Much of the conduction-band bottom lies on La, whose 4f levels r²SCAN misplaces, so the defect's levels are less sure than usual. Not every starting structure settled in the search for a distortion that traps an electron at a charge of +1, so a lower state at a charge of 0 may have been missed.", "With the Fermi level at the valence-band top, the formation energy is 2.95 eV at a charge of 0. By these runs that charge is never stable.", "H₂ is taken as no richer than at 1000 K and 1 bar, and all else is at 0 K. Steam and hydrogen's other gaseous compounds are counted only as solids at 0 K, so in a crystal that hydrogen reduces easily the true formation energy is higher. With the Fermi level less than 2.09 eV above the valence-band top, or less than 0.69 eV below the conduction-band bottom, its energy is below zero, so it would form until it had pushed the Fermi level back."]}, "run_times": {"this_property": ["Our DFT code, r²SCAN single point (20 atoms, 32 k-points): 15 s on 4 vCPUs (AMD EPYC).", "Our DFT code, HSE06 single point (20 atoms, 16 k-points): 80 s on 16 vCPUs (AMD EPYC).", "Our DFT code, r²SCAN single point with band energies (20 atoms, 54 k-points, bands at 4 k-points): 22 s on 4 vCPUs (AMD EPYC).", "Our DFT code, r²SCAN DFPT Γ-point phonons, permittivity and Born charges with their ground state (20 atoms, 32 k-points, further k-points of its own for the field's response): 48 s on 16 vCPUs (AMD EPYC).", "pydefect, finite-size charge corrections, 19 runs: 2 to 5 s each on 4 vCPUs (AMD EPYC), summing to 51 s.", "Its runs, timed or not, include those on the perfect crystal, and any on an element, but not those behind its hull of competing phases."]}}